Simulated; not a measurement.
{"material": "GaN with Mg on 37.5% of the cation sites and W on 12.5% of the cation sites, stress-free", "series": ["GaN with 3n Mg on cation sites and n W on cation sites, in a cell of 48 formula units, stress-free: the number n changes"], "method": "Plane-wave PAW DFT in our DFT code, with static nuclei, in a neutral periodic cell of 48 formula units, Ga24Mg18W6N48. Structures were searched with the learned potential PET-MAD, which also proposed the steps, and relaxed on r²SCAN+rVV10's forces at the k-point (¼, ¼, ¼). Values in r²SCAN, PBEsol and LDA are each relaxed again in that functional, on its own lattice, and HSE06's are single points on the r²SCAN+rVV10 structures. Energies, gaps and charges are taken on four k-points that include Γ, after a search for lower electronic states, which also tries spin in the main method, and in the others if the gap is narrow. A gap is between the last filled and the first empty level there, a defect's included. The smooth cutoff is centred at 570 eV, or 510 eV in HSE06. The cell's size and c/a are free, and it keeps its hexagonal or cubic shape. The cations are in one fixed quasi-random arrangement. Coordinations are Hoppe's effective ones, with their weighted bond lengths. The layered structure is the wurtzite's own cell, relaxed with each column's mean buckling held at zero, so it needn't be a minimum. Rock salt and zinc blende have a quasi-random arrangement of their own. Two cells' levels are lined up by the mean electrostatic potential at their N atoms. There is no vibrational, surface or interface energy.", "known_errors": ["The checks against measurements give mean differences, for r²SCAN+rVV10 unless another method is named. Our marks were set beforehand. A value's is in brackets, and changes between compositions or stresses have to be within 50% of their size, with 80% going the right way.", "The lattice constant a, against AlScN and GaScN films: 0.8% off on 13 values (mark 1%); the changes are 31% off; 9 of 9 go the right way. This met our marks.", "The ratio c/a, against AlScN, AlBN, GaScN and ZnMgO films: 0.9% off on 20 values (mark 1.5%); the changes are 33% off; 12 of 12 go the right way. This met our marks.", "The HSE06 gap, against AlScN, AlBN, AlYN and ZnMgO films: 12% off on 13 values (mark 10%); the changes are 39% off; 7 of 8 go the right way. This missed our marks.", "The dopant's share past which rock salt is lower than wurtzite, against where it first appears in films: 33% off on 4 values (mark 25%). This missed our marks. It's 49% against 35 to 40% in AlScN, 37% against 58% in ZnMgO, and 19% against 30% in AlCrN.", "Other dopants weren't checked, nor the effects of vacancies or strain.", "VASP's r²SCAN+rVV10 differs by 1% on 7 energies (of 339 meV per formula unit on average).", "In undoped crystals, on 33 energies (of 350 meV per formula unit on average), the differences from the RPA are 3% for r²SCAN+rVV10, 5% for r²SCAN, 9% for PBEsol, 6% for LDA and 4% for HSE06.", "A doped cell's stress-free phases are searched twice, the second time harder. So a lower form may remain.", "Another quasi-random arrangement of the dopants changed 36 energies between phases by 5% on average, and 27 meV per formula unit at most."], "doubts": ["Some of these results are doubtful; see the notes after them."], "energy_over_the_wurtzite_phase_meV_per_formula_unit": {"layered hexagonal (held flat)": {"r²SCAN+rVV10": 117.4, "r²SCAN": 129.5, "PBEsol": 106.7, "LDA": 101.5, "HSE06": 128.1, "methods_agree_on_the_sign": "yes"}, "rock salt": {"r²SCAN+rVV10": 170.1, "r²SCAN": 221.3, "PBEsol": 151.8, "LDA": 136.4, "HSE06": 221.7, "methods_agree_on_the_sign": "yes"}, "zinc blende": {"r²SCAN+rVV10": -29.6, "r²SCAN": -29.8, "PBEsol": -28.4, "LDA": -28.0, "HSE06": -27.6, "methods_agree_on_the_sign": "yes"}}, "lowest_of_these": {"r²SCAN+rVV10": "zinc blende", "r²SCAN": "zinc blende", "PBEsol": "zinc blende", "LDA": "zinc blende", "HSE06": "zinc blende"}, "changes": {"from": "GaN, stress-free", "the layered hexagonal (held flat) phase's energy over the wurtzite phase's, in meV per formula unit": {"r²SCAN+rVV10": -372.8, "r²SCAN": -365.9, "PBEsol": -361.4, "LDA": -385.5, "HSE06": -361.6, "methods_agree_on_the_sign": "yes"}, "the rock salt phase's energy over the wurtzite phase's, in meV per formula unit": {"r²SCAN+rVV10": -721.2, "r²SCAN": -725.8, "PBEsol": -708.7, "LDA": -744.2, "HSE06": -733.4, "methods_agree_on_the_sign": "yes"}, "the zinc blende phase's energy over the wurtzite phase's, in meV per formula unit": {"r²SCAN+rVV10": -43.3, "r²SCAN": -43.8, "PBEsol": -40.0, "LDA": -38.8, "HSE06": -46.5, "methods_agree_on_the_sign": "yes"}, "the wurtzite phase's gap, in eV": {"r²SCAN+rVV10": -2.08, "r²SCAN": -2.03, "PBEsol": -1.72, "LDA": -2.03, "HSE06": -2.32, "methods_agree_on_the_sign": "yes"}, "the wurtzite phase's last filled and first empty levels, in eV": {"HSE06": [0.84, -1.48]}}, "phases": {"wurtzite": {"search": "PET-MAD relaxed 51 starts, of which 51 kept this phase, and r²SCAN+rVV10 refined 2.", "r²SCAN+rVV10": {"a_A": 3.297, "c_A": 5.19, "c_over_a": 1.574, "mean_u": 0.39, "least_and_most_buckling_of_a_column_A": [0.14, 0.72], "volume_per_cation_site_A3": 24.43, "by_element": {"Ga": {"coordination": 3.6, "bond_A": 1.936, "bader_charge_e": 1.64}, "Mg": {"coordination": 3.8, "bond_A": 2.062, "bader_charge_e": 1.7}, "W": {"coordination": 3.9, "bond_A": 1.873, "bader_charge_e": 2.46}, "N": {"coordination": 3.6, "bond_A": 1.962, "bader_charge_e": -1.76}}}, "r²SCAN": {"a_A": 3.304, "c_A": 5.213}, "PBEsol": {"a_A": 3.304, "c_A": 5.201}, "LDA": {"a_A": 3.273, "c_A": 5.138}, "gap_eV": {"r²SCAN+rVV10": 0.29, "r²SCAN": 0.33, "PBEsol": 0.17, "LDA": 0.1, "HSE06": 0.94}}, "layered hexagonal (held flat)": {"r²SCAN+rVV10": {"a_A": 3.442, "c_A": 4.511, "c_over_a": 1.31, "mean_u": 0.5, "least_and_most_buckling_of_a_column_A": [0.0, 0.0], "volume_per_cation_site_A3": 23.14, "by_element": {"Ga": {"coordination": 3.9, "bond_A": 1.976, "bader_charge_e": 1.67}, "Mg": {"coordination": 4.3, "bond_A": 2.099, "bader_charge_e": 1.71}, "W": {"coordination": 4.2, "bond_A": 1.921, "bader_charge_e": 2.51}, "N": {"coordination": 3.9, "bond_A": 2.001, "bader_charge_e": -1.79}}}, "r²SCAN": {"a_A": 3.448, "c_A": 4.529}, "PBEsol": {"a_A": 3.45, "c_A": 4.517}, "LDA": {"a_A": 3.416, "c_A": 4.473}, "gap_eV": {"r²SCAN+rVV10": 0.18, "r²SCAN": 0.24, "PBEsol": 0.04, "LDA": 0.0, "HSE06": 0.79}, "last_filled_and_first_empty_levels'_shifts_from_the_wurtzite_phase_eV": {"HSE06": [-0.16, -0.31]}}, "rock salt": {"search": "PET-MAD relaxed 51 starts, of which 51 kept this phase, and r²SCAN+rVV10 refined 2.", "r²SCAN+rVV10": {"a_A": 4.292, "volume_per_cation_site_A3": 19.76, "by_element": {"Ga": {"coordination": 5.4, "bond_A": 2.096, "bader_charge_e": 1.71}, "Mg": {"coordination": 5.8, "bond_A": 2.188, "bader_charge_e": 1.72}, "W": {"coordination": 4.8, "bond_A": 1.977, "bader_charge_e": 2.59}, "N": {"coordination": 5.4, "bond_A": 2.111, "bader_charge_e": -1.82}}}, "r²SCAN": {"a_A": 4.304}, "PBEsol": {"a_A": 4.303}, "LDA": {"a_A": 4.259}, "gap_eV": {"r²SCAN+rVV10": 1.61, "r²SCAN": 1.66, "PBEsol": 1.3, "LDA": 1.27, "HSE06": 2.33}, "last_filled_and_first_empty_levels'_shifts_from_the_wurtzite_phase_eV": {"HSE06": [-0.63, 0.76]}}, "zinc blende": {"search": "PET-MAD relaxed 51 starts, of which 51 kept this phase, and r²SCAN+rVV10 refined 2.", "r²SCAN+rVV10": {"a_A": 4.611, "volume_per_cation_site_A3": 24.52, "by_element": {"Ga": {"coordination": 3.7, "bond_A": 1.94, "bader_charge_e": 1.61}, "Mg": {"coordination": 3.8, "bond_A": 2.059, "bader_charge_e": 1.69}, "W": {"coordination": 3.9, "bond_A": 1.867, "bader_charge_e": 2.44}, "N": {"coordination": 3.6, "bond_A": 1.965, "bader_charge_e": -1.75}}}, "r²SCAN": {"a_A": 4.623}, "PBEsol": {"a_A": 4.621}, "LDA": {"a_A": 4.576}, "gap_eV": {"r²SCAN+rVV10": 0.98, "r²SCAN": 1.03, "PBEsol": 0.81, "LDA": 0.72, "HSE06": 1.68}, "last_filled_and_first_empty_levels'_shifts_from_the_wurtzite_phase_eV": {"HSE06": [-0.16, 0.58]}}}, "r²SCAN+rVV10_structure_of_the_wurtzite_phase": {"cell_A": [[9.892, 0.0, 0.0], [0.0, 11.422, 0.0], [0.0, 0.0, 10.38]], "fractional_positions": {"Ga": "0.9980 0.0023 0.0103; 0.1569 0.2471 0.0044; 0.9962 0.0017 0.4936; 0.1624 0.2418 0.4954; 0.9913 0.1669 0.7577; 0.1591 0.4193 0.7517; 0.9974 0.6842 0.2590; 0.9868 0.5041 0.5027; 0.9867 0.6649 0.7617; 0.3422 0.1646 0.2574; 0.5206 0.4082 0.2533; 0.5103 0.2492 0.4705; 0.4922 0.9127 0.2551; 0.5174 0.9133 0.7493; 0.8355 0.2553 0.0131; 0.6686 0.0010 0.4971; 0.8333 0.2520 0.5018; 0.6824 0.1583 0.7505; 0.8363 0.4121 0.7555; 0.6853 0.5101 0.0082; 0.8440 0.9079 0.2526; 0.6714 0.5037 0.4887; 0.8278 0.7420 0.4995; 0.6656 0.6774 0.7564", "Mg": "0.9907 0.1626 0.2539; 0.9933 0.5029 0.9975; 0.1559 0.7490 0.0142; 0.1662 0.9189 0.2638; 0.1558 0.7528 0.4840; 0.3313 0.9944 0.0089; 0.5065 0.2455 0.0094; 0.3403 0.0028 0.4842; 0.5025 0.7460 0.0013; 0.3334 0.6805 0.2744; 0.3395 0.4962 0.4893; 0.5069 0.7555 0.4970; 0.3306 0.6722 0.6818; 0.6728 0.1661 0.2508; 0.8275 0.4159 0.2552; 0.8350 0.7459 0.0032; 0.6599 0.6728 0.2516; 0.8287 0.9089 0.7396", "W": "0.1638 0.4132 0.2541; 0.1582 0.9202 0.7368; 0.3309 0.1693 0.7501; 0.4989 0.4140 0.7505; 0.3308 0.4941 0.0042; 0.6724 0.0000 0.9991", "N": "0.9958 0.9969 0.1897; 0.1727 0.2577 0.1906; 0.9972 0.1686 0.4558; 0.1540 0.4091 0.4353; 0.0013 0.0055 0.6974; 0.1692 0.2477 0.6976; 0.0002 0.1687 0.9427; 0.1757 0.4107 0.9404; 0.0181 0.4903 0.1976; 0.1608 0.7485 0.2091; 0.9874 0.6586 0.4432; 0.1612 0.9286 0.4724; 0.0009 0.4952 0.6933; 0.1460 0.7650 0.7016; 0.0008 0.6646 0.9379; 0.1574 0.9258 0.9179; 0.3367 0.0095 0.2014; 0.4938 0.2515 0.2005; 0.3350 0.1813 0.4513; 0.5129 0.4126 0.4413; 0.3343 0.0103 0.7068; 0.4998 0.2483 0.7105; 0.3217 0.1730 0.9254; 0.4936 0.4198 0.9331; 0.3256 0.4912 0.1897; 0.4920 0.7604 0.1925; 0.3299 0.6655 0.4772; 0.5135 0.9268 0.4372; 0.3386 0.4804 0.6981; 0.5057 0.7577 0.7041; 0.3251 0.6394 0.9520; 0.5140 0.9288 0.9385; 0.6725 0.9933 0.1755; 0.8345 0.2527 0.1894; 0.6733 0.1672 0.4520; 0.8322 0.4140 0.4563; 0.6626 0.0063 0.6879; 0.8350 0.2497 0.6958; 0.6755 0.1605 0.9406; 0.8251 0.4097 0.9381; 0.6581 0.4995 0.1860; 0.8358 0.7511 0.1975; 0.6704 0.6604 0.4496; 0.8341 0.9167 0.4455; 0.6549 0.4876 0.6974; 0.8312 0.7376 0.6884; 0.6665 0.6576 0.9362; 0.8297 0.9291 0.9413"}}, "notes_on_the_results": {"doubts": ["In the layered phase our DFT code warned of no_initial_moments."]}, "run_times": ["one phase's search with PET-MAD, and its r²SCAN+rVV10 relaxations in our DFT code, 6 runs (96 atoms): 137 to 276 s each on 8 vCPUs (AMD EPYC 9755, Intel Xeon).", "one route's r²SCAN+rVV10 relaxations and elastic bands in our DFT code, with starts and steps from PET-MAD (96 atoms): 1,087 s on 8 vCPUs (AMD EPYC 9755).", "r²SCAN+rVV10 single points in our DFT code, with a search for lower electronic states and Bader charges (96 atoms): 1,850 s on 8 vCPUs (AMD EPYC 9755).", "the phases, bands and saddle relaxed again in r²SCAN, in our DFT code, with steps from PET-MAD (96 atoms): 1,016 s on 8 vCPUs (AMD EPYC 9755).", "r²SCAN single points in our DFT code, with a search for lower electronic states (96 atoms): 1,530 s on 8 vCPUs (AMD EPYC 9755).", "the phases, bands and saddle relaxed again in PBEsol, in our DFT code, with steps from PET-MAD (96 atoms): 612 s on 8 vCPUs (AMD EPYC 9755).", "PBEsol single points in our DFT code, with a search for lower electronic states (96 atoms): 759 s on 8 vCPUs (AMD EPYC 9755).", "the phases, bands and saddle relaxed again in LDA, in our DFT code, with steps from PET-MAD (96 atoms): 737 s on 8 vCPUs (AMD EPYC 9755).", "LDA single points in our DFT code, with a search for lower electronic states (96 atoms): 1,028 s on 8 vCPUs (AMD EPYC 9755).", "HSE06 single points in our DFT code, with a search for lower electronic states (96 atoms): 152 s on one H100."]}